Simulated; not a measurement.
{"formula": "RaYb2CoO5", "space_group": "Immm", "property": "Bader charges", "method": {"name": "r²SCAN+U (U = 2.3 eV on Co), with Bader's analysis of the density", "program": "our DFT code", "known_error": "In our tests on over 100 crystals, our DFT code's and VASP's mean charges of an element differed by 0.01 e in the median, and by about 0.3 e at most, in perchlorates, where our DFT code's match a calculation with all the electrons."}, "notes": ["A Bader charge is not an oxidation state: in a salt it's usually smaller, and in an alloy it also counts how the atoms share the space.", "Our own script averages the atoms' charges, and gives any maximum of the density on a bond between two like atoms of a non-metal or metalloid to those atoms.", "The values leave out spin–orbit coupling.", "The remaining notes are on the crystal's structure and ground state.", "Nearly all the compounds of Ra from which the hull is built are copies of like elements' compounds, so a missing competing phase is likelier than usual.", "r²SCAN binds trivalent Yb too weakly, by about 0.6 eV for each Yb atom beyond its usual error, and divalent YbCl₂ by 0.4, in our tests against measurement. It also puts Yb's filled 4f levels too high, which narrows the gap of a compound of divalent Yb or closes it.", "Beside the open 4f shell of trivalent Ce, Eu or Yb, the gap in r²SCAN+U usually opens at the 4f levels, and was 4 to 8 times too narrow in our tests on five oxides.", "r²SCAN+U can choose the wrong magnetic order, or give one to a crystal that really has none."], "caution": "The crystal's structure or ground state is in some doubt; see the notes after the results.", "values": {"mean_charges_e": {"Ra": 1.57, "Yb": 2.1, "Co": 1.32, "O": -1.42}, "mean_basin_volumes_Å3": {"Ra": 25.1, "Yb": 12.3, "Co": 8.7, "O": 13.0}}, "structure": {"cell": {"a": 3.754, "b": 5.772, "c": 11.39}, "sites": [["Ra", "2a", 0, 0, 0], ["Yb", "4j", 0.5, 0, 0.2957], ["Co", "2c", 0.5, 0.5, 0], ["O", "2d", 0.5, 0, 0.5], ["O", "8l", 0, 0.2372, 0.3466]], "relaxed_in": "r²SCAN+U (U = 2.3 eV on Co)", "starting_structure": "a guess, made by putting other elements into another crystal's structure, with its cell estimated from like compounds, by learned potentials and a fit to DFT's volumes"}, "ground_state": {"method": "r²SCAN+U", "program": "our DFT code", "energy_above_hull_meV_per_atom": 17, "magnetic_order": "antiferromagnetic"}, "notes_on_the_results": {"notes": ["The remaining notes are on the crystal's structure and ground state.", "The crystal lies 17 meV per atom above another structure of this formula, one built by analogy with a form of BaYb₂CoO₅, in space group Pnma."]}, "run_times": {"this_property": ["Our DFT code, r²SCAN+U single point with Bader charges (18 atoms, 180 k-points, spin-polarised): 5.1 min on 16 vCPUs (Intel Xeon)."]}}